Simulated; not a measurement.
{"formula": "C12H12CdO6", "space_group": "C2/c", "property": "orbital make-up of the electronic states", "method": {"name": "r²SCAN+rVV10, with Löwdin's projections of the states", "program": "our DFT code", "known_error": "In our tests on 61 crystals, our DFT code and VASP agreed within 0.05 eV on a centre and 1 point on a share nine times in ten, but another choice of orbitals often changes a share by 10 to 60% of itself, and typically moves a centre by 0.1 eV, or by 0.3 for an early metal's d and 0.7 for a metal's p."}, "notes": ["Our DFT code projects the states on free atoms' orbitals, made orthogonal by Löwdin's method, and our own script averages over energy, so counts and shares are approximate.", "A shell's centre is the mean energy of the middle 80% of its filled states, over all its element's atoms, and its marks are the means around their 10% and 90% points. Its count includes its share of the bonds, so a formally empty shell has one too.", "What a shell has below the lowest energy that is counted, as in the 2s bands of N, O and F, is left out, so its count can be short.", "In our tests against measurement (in arXiv:1505.05245 and arXiv:2007.11150), r²SCAN put the d states of Zn and Cd 1.6 to 3.2 eV too high.", "Energies are from the valence-band top, and states are counted down to −12 eV, or −17 for Cd 4d. A shell may have gaps between its marks, so its centre is a mean and needn't be a level. Weight in a distant band can pull a mark far out, and the centre too.", "The shares of the highest filled and the lowest empty state are means over any states that are degenerate with them. Those within 0.3 eV can differ, since a flatter band nearby can outweigh that state.", "The rest of the states lies in shells that aren't named, such as most elements' outer s, or in no orbital, as between the atoms. Most metals' empty p shells aren't projected on, so their neighbours' counts and shares take in part of that weight.", "The remaining notes are on the crystal's structure and ground state.", "The gap in r²SCAN+rVV10 is typically 20 to 30% too narrow, by our tests."], "structure": {"cell": {"a": 11.778, "b": 5.255, "c": 18.97, "beta": 95.99}, "sites": [["Cd", "4e", 0, 0.1488, 0.25], ["H", "8f", 0.0418, 0.1838, 0.4873], ["H", "8f", 0.0557, 0.1675, 0.9151], ["H", "8f", 0.0617, 0.2902, 0.6799], ["H", "8f", 0.125, 0.5143, 0.5681], ["H", "8f", 0.1811, 0.1446, 0.7029], ["H", "8f", 0.2153, 0.2114, 0.1409], ["C", "8f", 0.1302, 0.507, 0.8295], ["C", "8f", 0.1335, 0.2116, 0.4938], ["C", "8f", 0.1464, 0.1426, 0.9109], ["C", "8f", 0.1804, 0.3993, 0.5388], ["C", "8f", 0.1953, 0.3017, 0.8675], ["C", "8f", 0.2014, 0.0578, 0.4544], ["O", "8f", 0.0247, 0.5406, 0.8371], ["O", "8f", 0.0973, 0.1236, 0.6912], ["O", "8f", 0.1794, 0.348, 0.2887]], "relaxed_in": "r²SCAN+rVV10", "starting_structure": "a measured one from the Crystallography Open Database"}, "values": {"filled_shells": {"Cd 4d": {"electrons_per_atom": 10.0, "centre_eV": -6.52, "lower_mark_eV": -7.3, "upper_mark_eV": -4.5}, "H 1s": {"electrons_per_atom": 0.6, "centre_eV": -6.12, "lower_mark_eV": -9.5, "upper_mark_eV": -3.1}, "C 2p": {"electrons_per_atom": 2.7, "centre_eV": -4.81, "lower_mark_eV": -9.4, "upper_mark_eV": -1.0}, "O 2p": {"electrons_per_atom": 4.9, "centre_eV": -3.67, "lower_mark_eV": -7.9, "upper_mark_eV": -1.1}}, "shares_within_0.3_eV_of_the_valence_band_top_percent": {"C 2p": 88, "O 2p": 11, "the rest": 1}, "shares_within_0.3_eV_of_the_conduction_band_bottom_percent": {"C 2p": 84, "O 2p": 13, "the rest": 3}, "shares_of_the_highest_filled_state_percent": {"C 2p": 84, "O 2p": 15, "the rest": 1}, "shares_of_the_lowest_empty_state_percent": {"C 2p": 83, "O 2p": 13, "H 1s": 1, "the rest": 4}}, "ground_state": {"method": "r²SCAN+rVV10", "program": "our DFT code", "energy_above_hull_meV_per_atom": 148, "magnetic_order": "none"}, "notes_on_the_results": {"notes": ["The remaining notes are on the crystal's structure and ground state.", "Its volume ends 7% smaller than in the measured structure from which it began. The calculation leaves out thermal and zero-point expansion."]}, "run_times": {"this_property": ["Our DFT code, r²SCAN+rVV10 single point with density of states (62 atoms, 108 k-points, 432-point k-mesh for the density of states): 1.9 min on 16 vCPUs (AMD EPYC)."]}}